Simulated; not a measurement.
{"material": "amorphous Ge₄₇Se₅₃", "family": "infrared chalcogenide glasses", "design": {"base": "Ge", "second": "Se", "second_percent": 53, "third": null, "third_percent": 0, "fourth": null, "fourth_percent": 0}, "nominal_atomic_percent": {"Ge": 47.0, "Se": 53.0}, "method": "One cell of this glass, which learned potentials quenched from the melt and DFT then relaxed. One cell's values scatter about the glass's. The melts were cooled under a load, which was chosen to bring six trial glasses near their measured densities. So fast a quench leaves more disorder than a real glass has, and the composition may really crystallise or unmix. VASP then calculated the cells in r²SCAN+rVV10 at one k-point, without spin. A cell counts as relaxed if no force is over 0.15 eV/Å. A learned potential proposes how the ions follow a strain or a field, and directions in which it slides are pinned. That can leave one cell's modulus a fifth too high. The moduli are Voigt's averages, an upper bound. Neighbours are counted within 0.4 Å of the sum of their covalent radii but not across four-membered rings, and their means are over the atoms. The mean bond length averages each kind of bond's median. The formation energy is from the elements' crystals and molecules, whose runs had their own cutoff and k-meshes, with no correction. The electrons' responses are plain r²SCAN's. The spectrum is of independent electrons on a finer mesh, with the empty bands raised by HSE06's shift. Tauc's line is fitted where α is 100,000 to 400,000 per cm. The index is at 1550 nm, from that spectrum alone. The index leaves out the defects' absorption, below the Tauc gap or under 0.25 eV in r²SCAN. A nearly gapless cell's index can be a fifth from the others'.", "check_against_measurements": {"summary": "Against measurements on chalcogenide films and glasses, this method's mean error, and its root-mean-square error in a change, were: density 3% low and 4% (32 cases, and 1 with no value); Young's modulus 14% low and 20% (32 cases); index 7% high and 11% (18 cases); dielectric constant κ 4% high and 24% (8 cases, and 2 with no value); Tauc gap 22% low and 29% (27 cases). Over amorphous materials of all sorts, they were 1% high and 2% for 50 bond lengths, and 1% high and 13% for 53 coordination numbers. Between like materials the Tauc gap did no better than predicting no change. There were too few cases to judge dielectric constant κ. No formation energy or thermal conductivity was compared.", "properties": {"density": {"bar": "met", "least_change_taken_as_resolved": "10%"}, "Young's modulus": {"bar": "missed, with an error in a change of 20%, against a bar of 13% and 44% for predicting no change", "least_change_taken_as_resolved": "22%"}, "refractive index": {"bar": "missed, with an error in a change of 11%, against a bar of 3.5% and 22% for predicting no change", "least_change_taken_as_resolved": "13%"}, "mean bond length": {"bar": "missed, with an error in a change of 2.7% among films, against a bar of 2% and 22% for predicting no change", "least_change_taken_as_resolved": "4%"}, "mean coordination number": {"bar": "missed, with an error in a change of 13% (15% among films), against a bar of 10% and 69% for predicting no change", "least_change_taken_as_resolved": "17%"}}, "failed": {"Tauc gap, between like materials": "an error in a change of 29%, against a bar of 9% and 24% for predicting no change"}}, "atoms_in_the_cell": {"Ge": 47, "Se": 53}, "density_g_per_cm3": 4.79, "youngs_modulus_gpa": 29.871, "mean_coordination": 2.96, "mean_bond_length_angstrom": 2.482, "formation_energy_ev_per_atom": -0.137, "static_dielectric_constant": 21.917, "refractive_index": 3.378, "tauc_gap_ev": 0.921, "bulk_modulus_gpa": 23.438, "shear_modulus_gpa": 11.6, "electronic_dielectric_constant": 10.36, "hse06_gap_between_levels_at_gamma_ev": 1.05, "failures": [], "structure_from_the_learned_potential": {"cubic_cell_side_angstrom": 13.878, "positions_angstrom": {"Ge": [[0.972, 13.51, 9.801], [3.111, 6.283, 1.191], [7.41, 11.285, 11.219], [6.964, 7.27, 1.239], [5.092, 10.006, 6.138], [11.341, 5.404, 13.109], [7.779, 13.857, 5.633], [11.984, 4.591, 10.03], [11.557, 11.832, 3.398], [12.853, 7.284, 13.78], [9.711, 6.607, 7.879], [3.546, 1.786, 11.385], [12.28, 1.618, 3.004], [6.334, 3.689, 1.909], [6.03, 3.696, 13.283], [6.938, 10.546, 7.831], [11.139, 9.286, 10.013], [5.606, 7.446, 8.922], [0.494, 9.191, 11.534], [8.375, 4.073, 5.751], [7.928, 8.409, 8.727], [9.266, 4.423, 0.228], [3.665, 5.531, 10.658], [8.156, 0.368, 9.128], [12.505, 0.468, 6.422], [5.524, 2.899, 8.136], [12.454, 12.071, 13.516], [6.767, 10.976, 13.529], [12.97, 5.592, 6.565], [2.465, 0.272, 13.149], [2.708, 3.08, 3.313], [4.068, 10.227, 3.761], [2.318, 8.038, 6.415], [13.521, 11.498, 8.912], [7.96, 10.337, 3.411], [4.169, 10.903, 1.265], [2.014, 3.655, 10.177], [2.124, 11.701, 0.055], [4.931, 2.139, 4.734], [1.256, 13.543, 2.682], [13.658, 5.331, 2.895], [2.013, 12.434, 6.561], [10.684, 3.222, 8.399], [10.41, 7.505, 4.246], [8.666, 10.36, 1.09], [2.482, 1.218, 7.295], [11.152, 1.362, 12.856]], "Se": [[7.736, 5.076, 12.407], [10.611, 0.265, 4.077], [5.569, 12.755, 0.634], [6.695, 12.177, 4.152], [3.061, 3.624, 7.922], [5.923, 1.745, 11.944], [8.604, 12.252, 7.491], [5.16, 9.221, 13.715], [4.55, 4.992, 2.871], [2.137, 10.875, 11.675], [11.674, 3.982, 2.77], [3.753, 7.915, 10.382], [8.782, 13.17, 11.288], [5.856, 5.179, 9.705], [5.617, 11.289, 9.694], [2.941, 12.484, 4.295], [11.625, 3.621, 6.244], [6.675, 1.68, 3.06], [8.458, 6.646, 5.76], [3.371, 0.054, 9.516], [13.165, 7.613, 2.271], [2.435, 8.511, 3.982], [0.181, 9.142, 9.165], [12.869, 0.784, 0.82], [10.336, 12.069, 1.148], [10.645, 0.921, 8.83], [12.093, 9.389, 12.504], [13.82, 5.592, 8.831], [0.177, 1.421, 8.364], [5.829, 4.147, 5.976], [4.889, 7.509, 6.56], [0.164, 10.862, 1.129], [12.668, 3.58, 12.21], [0.31, 0.493, 11.927], [8.603, 9.176, 10.941], [11.44, 11.76, 9.963], [0.346, 1.372, 4.443], [13.383, 11.766, 6.499], [6.515, 8.454, 3.457], [8.27, 5.105, 2.356], [8.523, 4.175, 8.349], [1.026, 7.072, 12.494], [9.359, 2.1, 0.51], [3.042, 1.172, 1.574], [3.029, 10.317, 7.446], [9.962, 10.094, 4.709], [12.052, 7.748, 6.166], [9.292, 8.137, 0.71], [5.399, 0.486, 6.469], [1.255, 4.533, 1.242], [0.916, 5.241, 5.019], [3.919, 4.85, 13.079], [10.595, 6.263, 11.006]]}}, "structure_relaxed_by_dft": {"cubic_cell_side_angstrom": 13.811, "positions_angstrom": {"Ge": [[0.97, 13.253, 9.958], [3.102, 6.196, 1.203], [7.422, 11.024, 11.154], [6.896, 7.193, 1.246], [5.186, 9.937, 6.039], [11.354, 5.653, 13.358], [7.819, 0.056, 5.757], [11.853, 4.727, 10.21], [11.517, 11.919, 3.072], [12.433, 7.873, 0.308], [9.551, 6.553, 7.89], [3.575, 1.749, 11.295], [12.174, 1.722, 3.117], [6.227, 3.602, 1.959], [5.937, 3.684, 13.267], [6.983, 10.476, 7.785], [11.404, 9.525, 9.274], [5.429, 7.386, 8.742], [0.337, 9.315, 11.528], [8.357, 3.925, 5.807], [7.782, 8.297, 8.734], [9.239, 4.458, 0.258], [3.439, 5.446, 10.545], [8.224, 0.206, 9.325], [12.463, 13.714, 6.279], [5.427, 2.837, 8.225], [12.276, 12.362, 13.099], [6.664, 10.884, 13.429], [12.927, 5.47, 6.707], [2.518, 0.398, 13.166], [2.521, 2.964, 3.169], [4.102, 10.234, 3.718], [2.351, 7.975, 6.314], [0.303, 11.369, 8.399], [8.054, 10.322, 3.379], [4.076, 10.825, 1.242], [1.838, 3.471, 10.155], [2.129, 11.757, 13.729], [4.822, 1.969, 4.813], [0.866, 12.939, 3.245], [13.594, 5.285, 3.107], [2.127, 12.325, 6.431], [10.598, 3.283, 8.654], [10.573, 7.396, 4.18], [8.591, 10.322, 1.023], [2.423, 1.114, 7.285], [11.189, 1.439, 12.904]], "Se": [[7.604, 5.16, 12.453], [10.451, 0.326, 3.955], [5.514, 12.675, 0.648], [6.834, 12.167, 4.169], [2.939, 3.552, 7.944], [5.957, 1.766, 11.862], [8.661, 12.137, 7.414], [5.054, 9.124, 13.615], [4.469, 4.907, 2.951], [2.234, 10.788, 11.54], [11.511, 4.083, 3.066], [3.392, 7.785, 9.984], [9.127, 12.638, 11.165], [5.685, 5.165, 9.676], [5.685, 11.367, 9.607], [3.243, 12.585, 4.179], [11.537, 3.548, 6.471], [6.6, 1.595, 3.096], [8.471, 6.498, 5.685], [3.372, 13.81, 9.532], [13.172, 7.556, 2.67], [2.399, 8.602, 3.883], [0.153, 8.945, 9.14], [12.905, 1.056, 0.995], [10.143, 12.112, 0.927], [10.615, 1.06, 9.321], [11.898, 10.095, 11.763], [13.764, 5.564, 8.967], [0.128, 1.099, 8.25], [5.79, 4.002, 6.037], [4.916, 7.406, 6.323], [0.036, 11.042, 0.792], [12.571, 3.732, 12.318], [0.367, 0.584, 12.026], [8.26, 8.803, 11.016], [11.78, 11.855, 8.469], [0.275, 1.387, 4.568], [13.764, 11.631, 5.343], [6.531, 8.484, 3.455], [8.152, 5.037, 2.39], [8.407, 4.156, 8.409], [0.717, 7.35, 12.771], [9.219, 2.113, 0.429], [3.018, 1.088, 1.599], [3.149, 10.222, 7.385], [10.149, 10.062, 4.517], [12.046, 7.63, 6.252], [9.209, 8.067, 0.691], [5.445, 0.324, 6.572], [1.145, 4.451, 1.349], [0.967, 5.051, 5.205], [3.744, 4.678, 13.033], [10.662, 6.517, 11.158]]}}, "run_times": ["melt and quench on a learned NEP in LAMMPS, and an anneal on PET-MAD-S 1.6, 6 runs (100 atoms): 844 to 1,565 s each on 4 vCPUs (AMD EPYC).", "r²SCAN+rVV10 relaxation in VASP, 6 runs (100 atoms): 319 to 1,264 s each on 16 vCPUs (AMD EPYC, Intel Xeon).", "r²SCAN response to a field in VASP, 4 runs (100 atoms): 2,264 to 3,148 s each on 16 vCPUs (AMD EPYC).", "r²SCAN+rVV10 force constants in VASP, 4 runs (100 atoms): 411 to 595 s each on 16 vCPUs (AMD EPYC, Intel Xeon).", "r²SCAN+rVV10 elastic constants in VASP, 6 runs (100 atoms): 568 to 1,225 s each on 16 vCPUs (AMD EPYC, Intel Xeon).", "HSE06 levels in VASP, 4 runs (100 atoms): 133 to 157 s each on 16 vCPUs (AMD EPYC, Intel Xeon).", "r²SCAN optical spectrum in VASP, 4 runs (100 atoms): 314 to 632 s each on 16 vCPUs (AMD EPYC, Intel Xeon)."]}